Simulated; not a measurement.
{"formula": "YIrF7", "space_group": "P2_1/c", "property": "electric field gradients and quadrupole couplings", "method": {"name": "r²SCAN", "program": "dft", "known_error": "These runs use the DFT code's usual PAW data, as the ground state did."}, "notes": ["The gradients are for atoms at rest. Vzz is the tensor's principal value of largest size. A coupling is the size of eQVzz/h, for the isotope's tabulated quadrupole moment Q (Stone, IAEA, INDC(NDS)-0833, 2021). A site's number counts its element's sites in the structure's order.", "Spin–orbit coupling is left out, which can move the gradients at and beside Ir. In our tests it moved some heavy elements' by next to nothing, and Bi's in Bi₂Se₃ by over half.", "The gradients are those of the magnetic state, whose order, uneven filling of the orbitals or slight distortion can give a site a gradient or an asymmetry that the structure's symmetry forbids. Where it makes a site's atoms differ, the largest is given. An NQR line leaves out the hyperfine field of that order, which would split it.", "The gradient at Ir depends on how its open d shell is filled, which spin–orbit coupling, left out here, can change. In our tests on four salts of Fe with nearly degenerate d orbitals, the splittings were mostly 1.6 to 3 times too large.", "The remaining notes are on the crystal's structure and ground state.", "The magnetic orders were compared without spin–orbit coupling, which is strong on Ir, and can change which is lowest.", "r²SCAN can choose the wrong magnetic order, or give one to a crystal that really has none."], "caution": "The crystal's structure or ground state is in some doubt; see the notes after the results.", "structure": {"cell": {"a": 8.79, "b": 5.517, "c": 11.79, "beta": 117.02}, "sites": [["Y", "4e", 0.1874, 0.2351, 0.2656], ["Ir", "4e", 0.2722, 0.7437, 0.0437], ["F", "4e", 0.028, 0.7437, 0.9503], ["F", "4e", 0.0296, 0.5885, 0.7302], ["F", "4e", 0.2527, 0.5538, 0.1736], ["F", "4e", 0.2728, 0.0377, 0.1389], ["F", "4e", 0.2795, 0.0578, 0.4551], ["F", "4e", 0.293, 0.5633, 0.416], ["F", "4e", 0.4835, 0.2377, 0.3586]], "relaxed_in": "r²SCAN", "starting_structure": "a guess, made by putting other elements into another crystal's structure, and relaxing or resizing it with learned potentials"}, "values": {"sites": {"Y": {"Vzz_1e21_V_per_m2": -3.84, "asymmetry": 0.58}, "Ir": {"Vzz_1e21_V_per_m2": -42.0, "asymmetry": 0.07, "Vzz_axis": "towards a neighbouring F", "isotope": "191Ir", "quadrupole_coupling_size_MHz": 830, "highest_NQR_line_MHz": 415}, "F1": {"Vzz_1e21_V_per_m2": 17.5, "asymmetry": 0.46}, "F2": {"Vzz_1e21_V_per_m2": 5.19, "asymmetry": 0.45}, "F3": {"Vzz_1e21_V_per_m2": 17.3, "asymmetry": 0.31}, "F4": {"Vzz_1e21_V_per_m2": 18.8, "asymmetry": 0.09}, "F5": {"Vzz_1e21_V_per_m2": 18.1, "asymmetry": 0.05}, "F6": {"Vzz_1e21_V_per_m2": 17.9, "asymmetry": 0.39}, "F7": {"Vzz_1e21_V_per_m2": 17.8, "asymmetry": 0.37}}}, "ground_state": {"method": "r²SCAN", "program": "dft", "energy_above_hull_meV_per_atom": 0, "magnetic_order": "antiferromagnetic", "kind_of_order_is_decided_in_this_method": false}, "notes_on_the_results": {"notes": ["Among the atoms of Ir, Vzz lies along 2 different directions.", "By Löwdin's projections in the DFT code, Ir's d orbitals hold 6.68 electrons, and dxy + dx²−y² − (dxz + dyz)/2 − dz² is −0.66, with z along the axis of Vzz. These counts move charge from anions to cations, so they compare only between sites with like neighbours, and to about 0.03 electron. A positive imbalance makes Vzz more positive, but uneven p orbitals, which aren't counted, often outweigh it.", "The gradient at Ir is less sure than the known error says.", "The remaining notes are on the crystal's structure and ground state.", "The magnetic order is undecided, since the lowest states are too close to rank with confidence.", "The gap depends on the order: in r²SCAN and on the same k-points, another state, with a net moment of 1.0 μB per formula unit, has a gap that is 0.15 eV narrower.", "Without a U, the gap in r²SCAN of a compound with moments on an open d shell can be several times too narrow.", "We don't give the band gap with spin–orbit coupling, which is in doubt."]}, "run_times": {"this_property": ["r²SCAN single point with electric field gradients (36 atoms, 80 k-points, spin-polarised): 2.3 min on 16 vCPUs (Intel Xeon).", "r²SCAN single point (36 atoms, 80 k-points, spin-polarised): 2.7 min on 16 vCPUs (AMD EPYC).", "Together these used 81 vCPU-minutes."]}}